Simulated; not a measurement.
{"title": "CF₄ breaking the last Si–O back bond of (*O)SiF₃, on α-quartz SiO₂(0001) with 9.7 F per nm² (after 1 HF)", "sort": "cleavage of the last back bond", "process": "chemical etching, by neutral molecules or atoms in a vacuum, with no ions, light or solvent", "equation": "(*O)SiF₃ + CF₄(g) → *OCF₃ + SiF₄(g)", "notation": "A star marks an atom that is bound to the rest of the solid, a dot a dangling bond, and (g) one molecule or atom in the gas.", "surface": "α-quartz SiO₂(0001) with 9.7 F per nm². The surface had already been through (*O)₂SiF₂ + HF(g) → (*O)SiF₃ + *OH. Each earlier step gave the lowest such product that a search found, whatever its barrier.", "molecules": ["CF₄, carbon tetrafluoride"], "series": [{"series": "A molecule breaks one of a surface atom's bonds (the proton's relay: none; the surface: α-quartz SiO₂(0001) with 9.7 F per nm²; the site: 1; the bond: to *O (a back bond); the atom's end groups: F₃; the atom's bonds to the solid: 1; the earlier steps: 1 × HF)", "what_changes": "the etchant", "here": "CF₄"}, {"series": "A molecule breaks one of a surface atom's bonds (the etchant: CF₄; the proton's relay: none; the atom's end groups: F₃; the atom's bonds to the solid: 1; the earlier steps: 1 × HF; the kind of bond: one to the solid)", "what_changes": "the surface and its site", "here": "α-quartz SiO₂(0001) with 9.7 F per nm²; site 1; (*O)SiF₃; bond to *O (a back bond)"}, {"series": "A molecule breaks one of a surface atom's bonds (the etchant: CF₄; the proton's relay: none; the surface: α-quartz SiO₂(0001) with 9.7 F per nm²; the site: 1; the atom's end groups at first: F₂; the kind of bond: one to the solid; the earlier steps' gas: HF)", "what_changes": "the number of earlier steps on that atom", "here": "1, (*O)SiF₃, bond to *O (a back bond)"}], "method": {"slab": "The slab was cut from the bulk crystal, with five planes of Si. Its lowest layers are held at the bulk's places, and their cut bonds are capped with OH. Its top was annealed with the learned potential PET-MAD-S 1.6, and r²SCAN+rVV10 then chose among several forms. For this record DFT relaxed all but the 56 held atoms of the slab's 135 (Si₃₅H₁₅O₇₀F₁₅), in a periodic cell of 12.88 by 12.88 Å at 120° (1.44 nm²) that is 25 Å high. The cell's sides and the held atoms' places were set beforehand, with our DFT code, another plane-wave PAW code.", "dft": "Plane-wave PAW DFT in VASP 6.6.1, with a cutoff of 500 eV, the Γ point alone, Gaussian smearing of 0.01 eV and a dipole correction. Each gas is one molecule in a box, at the same cutoff. The PAW datasets are VASP's C_GW_new, F_GW_new, H_GW, O_GW_new and Si, whose projectors are applied in real space on slabs. Structures were converged on r²SCAN+rVV10's own forces, to 0.03 eV/Å unless a doubt says otherwise, by our optimiser, in which a learned potential only chooses the next point. Each energy is then a single point from a fresh start, with its total moment held at a whole number. Where a closed shell on a slab had orbitals that polarise easily, or a narrow gap, a start with opposed moments was tried too, and a triplet if that won, if the gap was narrow or, in r²SCAN+rVV10, if one atom had filled and empty levels close together. A molecule with a small gap was tried at other total moments. Other methods began from r²SCAN+rVV10's moments, and on a slab kept an open shell's total. The lowest state is given, and that search can miss a lower one. The values in HSE06-D3(BJ), rev-vdW-DF2 and RPBE are such single points on r²SCAN+rVV10's structures, and not those methods' own minima or saddles. RPBE has no dispersion term, so can put a state that dispersion binds, as it does a large adsorbed molecule, far too high. Short launches in RPBE start each run, seed its spins, and print the charges of r²SCAN+rVV10's orbitals, which they then hold still. Their energies and forces, of which VASP can warn, aren't used. HSE06's exact exchange is on VASP's coarser grid (PRECFOCK = Fast), which by an estimate puts about 1% of such cases off by 0.02 to 0.05 eV, or over 10% of a small value.", "search": "Paths were searched with the potential PET-MAD (PET-MAD-S 1.6, learned from r²SCAN without spin), with D3(BJ) added. From 1 choice of reacting atoms it relaxed 95 poses with the bonds half made, tried to climb from 1 of them to saddles, and drove the bonds from 10 other starts, and found 7 paths, repeats included. 5 of the lowest paths were then tried in DFT. The record gives one that runs downhill from the gas if there is one, and otherwise the lowest, preferring those without side reactions. Each saddle has a negative curvature in DFT, and was followed down on both sides. A lower path, or another reaction altogether, may exist. Any barrier between the gas and the path's start wasn't searched for in DFT. Beside those counts, a second search from 21 new starts, with another learned potential, offered DFT one further path. The lowest product was also sought by a second search, from new starts.", "clusters": "A value “on a cluster” is the slab's in HSE06-D3(BJ), plus the named method's less HSE06-D3(BJ)'s on CH6F8OSi3, which is cut from each structure around the reacting atoms, with H on its 6 cut bonds. A gas is its own cluster. Those runs are PySCF's, all-electron and scalar-relativistic (X2C), with density fitting and no counterpoise correction. The functionals are in x2c-TZVPPall with added diffuse functions, and the VV10 and rVV10 terms are evaluated on densities that were converged without them. Whatever the cluster leaves out, such as most of a molecule's binding by dispersion, stays the hybrid's. As a test of the cut, the change from r²SCAN+rVV10 to HSE06-D3(BJ) in the barrier differs by 0.06 eV between cluster and slab, or 1% of that value. In six steps of deposition, ωB97M-V's values on a cluster lay a mean 0.07 eV (6%) from its values on the whole slab in our DFT code, mostly binding more, and 0.19 eV (25%) for one adsorption.", "zero_point_terms": "They are harmonic, from the vibrations of 11 atoms at and around the reacting bonds, with all the others held. DFT's are from central differences of 0.03 Å, which soften the turning of an X–H, so that a free H₂'s or HF's reads up to about 200i cm⁻¹. "}, "known_errors": ["Where 17 saddles from the same search were set against experiments, mostly for small molecules on silicon and metals, r²SCAN+rVV10's energy from the gas was off by 0.38 eV on average (70% of their mean size), and too low in 16. Against seven measured activation energies of eliminations from silanes, halodisilanes and germanes in the gas, r²SCAN+rVV10 with zero-point terms was off by 0.18 eV on average (8%), and missed our mark on the changes between like reactions (0.28 eV off, or about 100% of their mean size). On those molecules ωB97M-V (7%) and CCSD(T) (5%) met our marks. The highest step of one atom's removal didn't predict the measured activation energies of eight whole etches of Si and SiO₂, and missed our mark. Three of those, all by halogens or their atoms, had a stage for which no path to a stable product was found, and the other five were off by 0.8 eV on average (about 80%). These checks, and any counts of repeated searches, are from calculations in our DFT code, another code. The quickest 26 of 28 steps that were searched afresh in both codes had the same sort of outcome, though in one a search found only a part of the path. Their r²SCAN+rVV10 barriers and other energies differed by a mean 0.018 eV (under 2%), and by at most 0.05 eV but for two reaction energies (0.13 and 0.28 eV), whose searches probably found different products. The other 2 weren't compared.", "In a random 44 steps with a whole barrier, a harder search from another seed moved that by a mean 0.04 eV (3%), and lowered no highest saddle by over 0.05 eV, but in two it found only a barrier 0.3 or 0.5 eV (5 or 48%) higher. Of eight with a partial or stray path, it lowered one by 1.05 eV (75% of those barriers' mean). Of 11 with no barrier, it gave a saddle in one. ", "Energies are electronic ones, extrapolated to no smearing, with no zero-point, thermal or entropy terms and no spin–orbit coupling. They hold for this slab and coverage, and the slab's size wasn't varied for this case.", "A surface that earlier steps prepared may not be in its lowest form. "], "reacting_bonds": {"mechanism_searched": "The reacting Si atom gains F, and the O atom from which it parts gains CF₃.", "site_and_mechanism": "directly", "bonds_to_form": ["Si85–F137", "O78–C136"], "bonds_to_break": ["F137–C136", "Si85–O78"]}, "outcome": "One saddle was found on the path.", "values": [{"quantity": "barrier", "definition": "The energy of the saddle less that of the path's start.", "eV": {"r²SCAN+rVV10": 4.13, "HSE06-D3(BJ)": 4.66, "rev-vdW-DF2": 4.28, "RPBE": 5.42, "ωB97M-V on a cluster": 4.43}, "agreement": "The slab's 3 methods with dispersion span 0.53 eV, or 13% of r²SCAN+rVV10's value.", "zero_point_term_to_add_eV": {"r²SCAN+rVV10": 0.01}}, {"quantity": "saddle's energy from the gas", "definition": "The energy of the saddle less that of the reactants apart. It's negative where the saddle lies below the gas's level.", "eV": {"r²SCAN+rVV10": 3.91, "HSE06-D3(BJ)": 4.53, "rev-vdW-DF2": 4.13, "RPBE": 5.54, "ωB97M-V on a cluster": 4.3}, "agreement": "The slab's 3 methods with dispersion agree on the sign, and span 0.62 eV, or 16% of r²SCAN+rVV10's value. RPBE, without dispersion, has the same sign as r²SCAN+rVV10.", "zero_point_term_to_add_eV": {"r²SCAN+rVV10": 0.02}}, {"quantity": "reverse barrier", "definition": "The energy of the saddle less that of the path's end.", "eV": {"r²SCAN+rVV10": 4.04, "HSE06-D3(BJ)": 4.51, "rev-vdW-DF2": 4.24, "RPBE": 5.46, "ωB97M-V on a cluster": 4.32}, "agreement": "The slab's 3 methods with dispersion span 0.47 eV, or 12% of r²SCAN+rVV10's value.", "zero_point_term_to_add_eV": {"r²SCAN+rVV10": 0.01}}, {"quantity": "largest rise", "definition": "Each method's own largest rise from one state to a later one, between the reactants and the products, among the states that it calculated. In r²SCAN+rVV10 it's from the path's start to the saddle.", "eV": {"r²SCAN+rVV10": 4.13, "HSE06-D3(BJ)": 4.66, "rev-vdW-DF2": 4.28, "RPBE": 5.54, "ωB97M-V on a cluster": 4.43}, "agreement": "The slab's 3 methods with dispersion span 0.53 eV, or 13% of r²SCAN+rVV10's value.", "zero_point_term_to_add_eV": {"r²SCAN+rVV10": 0.01}}, {"quantity": "adsorption energy", "definition": "The energy of the path's start less that of the reactants apart. It's negative where the gas binds, before it reacts. Only places near the reacting sites were searched.", "eV": {"r²SCAN+rVV10": -0.22, "HSE06-D3(BJ)": -0.13, "rev-vdW-DF2": -0.15, "RPBE": 0.11, "ωB97M-V on a cluster": -0.13}, "agreement": "The slab's 3 methods with dispersion agree on the sign, and span 0.09 eV, or 41% of r²SCAN+rVV10's value. RPBE, without dispersion, has the opposite sign to r²SCAN+rVV10.", "zero_point_term_to_add_eV": {"r²SCAN+rVV10": 0.01}}, {"quantity": "reaction energy", "definition": "The energy of the products apart less that of the reactants apart. It's negative where the step releases energy. The surface after was relaxed from this path's end, and may not be in its lowest form.", "eV": {"r²SCAN+rVV10": 0.11, "HSE06-D3(BJ)": 0.23, "rev-vdW-DF2": 0.05, "RPBE": -0.03, "ωB97M-V on a cluster": 0.2}, "agreement": "The slab's 3 methods with dispersion agree on the sign, and span 0.18 eV, or 164% of r²SCAN+rVV10's value.", "zero_point_term_to_add_eV": {"r²SCAN+rVV10": -0.01}}, {"quantity": "reaction energy before anything leaves", "definition": "The energy of the path's end less that of the reactants apart.", "eV": {"r²SCAN+rVV10": -0.13, "HSE06-D3(BJ)": 0.02, "rev-vdW-DF2": -0.12, "RPBE": 0.08, "ωB97M-V on a cluster": -0.01}, "agreement": "The slab's 3 methods with dispersion lie on both sides of zero, and span 0.15 eV, or 115% of r²SCAN+rVV10's value. RPBE, without dispersion, has the opposite sign to r²SCAN+rVV10.", "zero_point_term_to_add_eV": {"r²SCAN+rVV10": 0.01}}, {"quantity": "desorption energy of what leaves", "definition": "The energy of the products apart less that of the path's end. It includes the surface's relaxation afterwards, and no barrier to it was searched for.", "eV": {"r²SCAN+rVV10": 0.25, "HSE06-D3(BJ)": 0.21, "rev-vdW-DF2": 0.17, "RPBE": -0.1, "ωB97M-V on a cluster": 0.21}, "agreement": "The slab's 3 methods with dispersion agree on the sign, and span 0.08 eV, or 32% of r²SCAN+rVV10's value. RPBE, without dispersion, has the opposite sign to r²SCAN+rVV10.", "zero_point_term_to_add_eV": {"r²SCAN+rVV10": -0.01}}], "rate_constants": {"about": "log₁₀ of rates in s⁻¹ over one saddle at one site, by harmonic transition-state theory. Each takes its method's energies, and r²SCAN+rVV10's quantum vibrations of the atoms that the zero-point terms cover, with those under 50 cm⁻¹ raised to that. The spread is that of the methods with dispersion. It isn't the whole error, since tunnelling, other paths, anharmonic motion and the other atoms' entropy are left out. None is given where a barrier is too low for the theory, or from a molecule that the method binds by under 3kT. They haven't been checked against measurements, and aren't rates of growth or etching.", "tables": [{"of": "From the gas over the saddle. It's for a free site and an ideal gas at 1 Torr, and holds while adsorbed molecules mostly desorb again. None is given where they would mostly fill the site.", "rates": [{"celsius": 25, "log10_per_second": {"r²SCAN+rVV10": -66.5, "HSE06-D3(BJ)": -77.0, "rev-vdW-DF2": -70.2, "RPBE": -94.1, "ωB97M-V on a cluster": -73.1}, "spread_in_decades": 10.5}, {"celsius": 250, "log10_per_second": {"r²SCAN+rVV10": -37.7, "HSE06-D3(BJ)": -43.7, "rev-vdW-DF2": -39.8, "RPBE": -53.4, "ωB97M-V on a cluster": -41.5}, "spread_in_decades": 6.0}, {"celsius": 600, "log10_per_second": {"r²SCAN+rVV10": -22.2, "HSE06-D3(BJ)": -25.8, "rev-vdW-DF2": -23.5, "RPBE": -31.6, "ωB97M-V on a cluster": -24.5}, "spread_in_decades": 3.6}]}, {"of": "From the path's start over the saddle. The molecule can desorb instead, so this doesn't rank gases by how readily they react.", "rates": [{"celsius": 25, "log10_per_second": {"r²SCAN+rVV10": -59.8, "HSE06-D3(BJ)": -68.7, "rev-vdW-DF2": -62.3, "RPBE": null, "ωB97M-V on a cluster": -64.8}, "spread_in_decades": 8.9}, {"celsius": 250, "log10_per_second": {"r²SCAN+rVV10": -29.9, "HSE06-D3(BJ)": null, "rev-vdW-DF2": -31.3, "RPBE": null, "ωB97M-V on a cluster": null}}]}, {"of": "Backwards from the path's end over the saddle. The molecule can desorb instead, so this doesn't rank gases by how readily they react.", "rates": [{"celsius": 25, "log10_per_second": {"r²SCAN+rVV10": -57.9, "HSE06-D3(BJ)": -65.9, "rev-vdW-DF2": -61.4, "RPBE": null, "ωB97M-V on a cluster": -62.6}, "spread_in_decades": 8.0}, {"celsius": 250, "log10_per_second": {"r²SCAN+rVV10": -28.6, "HSE06-D3(BJ)": -33.1, "rev-vdW-DF2": -30.6, "RPBE": null, "ωB97M-V on a cluster": -31.3}, "spread_in_decades": 4.5}, {"celsius": 600, "log10_per_second": {"r²SCAN+rVV10": -13.0, "HSE06-D3(BJ)": null, "rev-vdW-DF2": null, "RPBE": null, "ωB97M-V on a cluster": null}}]}]}, "notes": ["A separate search over sites and conformers found no product of this equation alone that lies more than 0.05 eV below this path's."], "states": {"about": "All of these are r²SCAN+rVV10's, unless a key names another method. An atom's number is its place in the cell, and a bonded neighbour is any atom within about 1.3 times the sum of the covalent radii, which at a saddle can be a mere contact. Energies count from the surface before the step, with any arriving gas far away. An imaginary wavenumber is from DFT's curvature along a direction that the optimiser's model gave, so its size is roughly a lower limit. Stiff vibrations are the harmonic ones above 1300 cm⁻¹, of the atoms around the reacting bonds alone. A slab's gap and edges are those of the whole thin slab at its k-points, surface states and underside included, so they aren't the material's own. Where a molecule has no bound empty level, its LUMO is a state of its box. The dipole is the whole cell's, and is positive where its positive end is on top. Bader's charges are from VASP's smooth valence density, in basins that critic2 found, and in tests lay up to 0.23 e from those of our DFT code (about 6% of Si's, and 10% of H's). ", "in_order": [{"state": "the surface before the step", "is": "a minimum", "lengths_Å": {"Si85–O78": 1.59}, "bonded_neighbours_Å": {"O78": "Si85 1.59, Si66 1.61", "Si85": "F133 1.56, F134 1.57, F120 1.58, O78 1.59"}, "bader_charges_e": {"O78": -1.62, "Si85": 3.29}, "gap_eV": {"r²SCAN+rVV10": 6.56, "HSE06-D3(BJ)": 7.74}, "band_edges_from_the_vacuum_eV": {"r²SCAN+rVV10": {"highest_filled": -9.24, "lowest_empty": -2.67}, "HSE06-D3(BJ)": {"highest_filled": -10.19, "lowest_empty": -2.46}}, "dipole_e_Å": -0.73, "angles_deg": {"Si85–O78–Si66": 168}}, {"state": "the arriving gas", "is": "a molecule of CF₄", "lengths_Å": {"F137–C136": 1.32}, "bonded_neighbours_Å": {"C136": "F139 1.32, F140 1.32, F137 1.32, F138 1.32", "F137": "C136 1.32"}, "bader_charges_e": {"C136": 2.64, "F137": -0.66}, "homo_lumo_gap_eV": {"r²SCAN+rVV10": 10.78, "HSE06-D3(BJ)": 11.86}}, {"state": "the path's start", "is": "a minimum", "energy_eV": -0.22, "lengths_Å": {"Si85–F137": 5.95, "O78–C136": 5.78, "F137–C136": 1.32, "Si85–O78": 1.59}, "bonded_neighbours_Å": {"O78": "Si85 1.59, Si66 1.61", "Si85": "F133 1.56, F134 1.57, F120 1.58, O78 1.59", "C136": "F137 1.32, F140 1.32, F139 1.32, F138 1.33", "F137": "C136 1.32"}, "bader_charges_e": {"O78": -1.62, "Si85": 3.29, "C136": 2.63, "F137": -0.66, "sum over the atoms from the gas": 0.0}, "gap_eV": {"r²SCAN+rVV10": 6.56, "HSE06-D3(BJ)": 7.74}, "dipole_e_Å": -0.7}, {"state": "the saddle", "is": "a saddle", "energy_eV": 3.91, "lengths_Å": {"Si85–F137": 1.65, "O78–C136": 2.38, "F137–C136": 2.54, "Si85–O78": 1.79}, "angles_deg": {"C136–F137–Si85": 91, "O78–Si85–F137": 86, "F137–C136–O78": 57, "Si85–O78–C136": 93}, "stiff_vibrations_per_cm": [1576, 1597], "bonded_neighbours_Å": {"O78": "Si66 1.61, Si85 1.79", "Si85": "F133 1.61, F120 1.63, F134 1.64, F137 1.65, F122 2.23, O78 1.79", "C136": "F140 1.24, F138 1.25, F139 1.25", "F137": "Si85 1.65"}, "bader_charges_e": {"O78": -1.54, "Si85": 3.31, "C136": 2.64, "F137": -0.83}, "gap_eV": {"r²SCAN+rVV10": 2.72, "HSE06-D3(BJ)": 4.09}, "dipole_e_Å": -0.56, "other_bonds_since_the_reactants": "Si85–F122 formed"}, {"state": "the path's end", "is": "a minimum", "energy_eV": -0.13, "lengths_Å": {"Si85–F137": 1.56, "O78–C136": 1.33, "F137–C136": 5.85, "Si85–O78": 6.39}, "bonded_neighbours_Å": {"O78": "C136 1.33, Si66 1.64", "Si85": "F137 1.56, F133 1.56, F120 1.56, F134 1.57", "C136": "O78 1.33, F140 1.33, F138 1.34, F139 1.36", "F137": "Si85 1.56"}, "bader_charges_e": {"O78": -1.42, "Si85": 3.29, "C136": 2.56, "F137": -0.82}, "gap_eV": {"r²SCAN+rVV10": 6.5, "HSE06-D3(BJ)": 7.67}, "dipole_e_Å": -0.7}, {"state": "the surface after the step", "is": "a minimum", "lengths_Å": {"O78–C136": 1.33}, "bonded_neighbours_Å": {"O78": "C136 1.33, Si66 1.64", "C136": "O78 1.33, F140 1.33, F138 1.34, F139 1.36"}, "bader_charges_e": {"O78": -1.42, "C136": 2.56}, "gap_eV": {"r²SCAN+rVV10": 6.51, "HSE06-D3(BJ)": 7.68}, "band_edges_from_the_vacuum_eV": {"r²SCAN+rVV10": {"highest_filled": -9.16, "lowest_empty": -2.65}, "HSE06-D3(BJ)": {"highest_filled": -10.11, "lowest_empty": -2.43}}, "dipole_e_Å": -0.71}, {"state": "the leaving gas", "is": "a molecule of SiF₄", "lengths_Å": {"Si85–F137": 1.56}, "bonded_neighbours_Å": {"Si85": "F134 1.56, F133 1.56, F120 1.56, F137 1.56", "F137": "Si85 1.56"}, "bader_charges_e": {"Si85": 3.3, "F137": -0.82}, "homo_lumo_gap_eV": {"r²SCAN+rVV10": 10.5, "HSE06-D3(BJ)": 11.51}}]}, "structures": {"about": "Positions in Å of the reacting groups and the atoms that hold them, with the vacuum along +z. The minima and saddles are r²SCAN+rVV10's. The slab is periodic in its plane, so two bonded atoms may be printed a cell apart.", "the path's start": "Si66 -2.30 12.14 12.49; O78 -2.56 11.16 13.75; Si85 -2.97 10.51 15.13; F120 -4.45 10.84 15.53; F122 0.10 9.25 15.51; F133 -2.06 11.04 16.29; F134 -2.84 8.95 15.04; C136 -2.67 15.45 17.64; F137 -1.42 15.45 18.06; F138 -2.75 16.10 16.48; F139 -3.08 14.20 17.45; F140 -3.45 16.04 18.53", "the saddle": "Si66 -2.23 12.07 12.68; O78 -2.75 11.37 14.04; Si85 -2.57 10.11 15.30; F120 -4.17 10.13 15.66; F122 -0.45 10.24 14.64; F133 -1.98 9.01 16.31; F134 -2.65 9.00 14.09; C136 -3.96 12.83 15.47; F137 -2.07 11.34 16.27; F138 -3.06 13.66 15.25; F139 -4.86 12.61 14.62; F140 -4.20 12.52 16.65", "the path's end": "Si66 -2.32 12.07 12.52; O78 -2.59 10.88 13.62; Si85 -0.91 6.42 17.86; F120 -2.23 6.94 18.50; F122 0.18 9.23 15.55; F133 -0.75 4.90 18.18; F134 -0.98 6.61 16.31; C136 -2.81 10.71 14.92; F137 0.30 7.21 18.42; F138 -2.04 11.48 15.69; F139 -4.10 10.99 15.27; F140 -2.61 9.43 15.24"}, "notes_on_the_results": {"doubts": ["Its highest filled level lies at its back."]}, "run_times": ["search for the lowest product with the learned potential PET-MAD and D3(BJ), 2 runs (135 to 140 atoms): 304 to 502 s each on 16 vCPUs (AMD EPYC, Intel Xeon).", "relaxations with the learned potential PET-MAD and D3(BJ) (135 atoms): 573 s on 8 vCPUs (AMD EPYC).", "search for the step's paths with the learned potential PET-MAD and D3(BJ) (140 atoms): 2,659 s on 16 vCPUs (Intel Xeon).", "starts for a second search with the learned potential PET-MAD and D3(BJ) (140 atoms): 343 s on 8 vCPUs (Intel Xeon).", "searches for saddles and their ends with a learned potential, and not DFT (140 atoms): 368 s on one shared H100.", "single points on a second search's paths with the learned potential PET-MAD and D3(BJ) (140 atoms): 85 s on 4 vCPUs (Intel Xeon).", "first guesses at the step's saddles with the learned potential PET-MAD and D3(BJ) (140 atoms): 652 s on 16 vCPUs (AMD EPYC).", "relaxations with a learned potential, and not DFT (135 atoms): 37 s on one shared H100.", "checks of the proposed structures with the learned potential PET-MAD and D3(BJ) (140 atoms): 33 s on 8 vCPUs (Intel Xeon).", "single points of a molecule or a capped cluster in HSE06-D3(BJ), ωB97M-V, r²SCAN+rVV10, in a triple-zeta basis, in PySCF, 4 runs (5 to 14 atoms): 41 to 151 s each on 8 vCPUs (AMD EPYC, Intel Xeon).", "single points of a molecule or a capped cluster in HSE06-D3(BJ), ωB97M-V, r²SCAN+rVV10, in a triple-zeta basis, in PySCF, 3 runs (19 atoms): 171 to 196 s each on 16 vCPUs (Intel Xeon)."]}